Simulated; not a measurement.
{"formula": "RbYbI3", "space_group": "Pnma", "property": "effective masses", "method": {"name": "r²SCAN+rVV10 without spin–orbit coupling or phonons, as the bare bands' conductivity masses, averaged over each edge's carriers at 300 K", "program": "The DFT code and BoltzTraP2 26.3.1"}, "notes": ["A carrier's mass is the harmonic mean over directions.", "The distance to the next band is the least at one k-point, among the states within 0.1 eV of the edge.", "Spin–orbit coupling on its heavy atoms can change the masses markedly.", "Values are capped at 50 mₑ. A heavier mass is only rough, and the interpolation's noise can make it far too light.", "The remaining notes are on the crystal's structure and ground state.", "r²SCAN binds trivalent Yb too weakly, by about 0.6 eV for each Yb atom beyond its usual error, and divalent YbCl₂ by 0.4, in our tests against measurement.", "r²SCAN puts ytterbium's filled 4f states too high, so the real gap may be much wider than r²SCAN's.", "The ground state's band edges weren't searched for again with spin–orbit coupling, so its gap with that may be too wide. The ground state's two gaps alone don't show whether spin–orbit coupling has inverted the bands.", "With spin–orbit coupling a gap in r²SCAN+rVV10 is usually too narrow, unless the bands are inverted, so it needn't be nearer the real one than the gap without."], "caution": "Some of these results are doubtful; see the notes after them.", "structure": {"cell": {"a": 10.351, "b": 4.579, "c": 16.996}, "sites": [["Rb", "4c", 0.0688, 0.25, 0.1756], ["Yb", "4c", 0.3359, 0.25, 0.9441], ["I", "4c", 0.2075, 0.25, 0.7837], ["I", "4c", 0.3369, 0.25, 0.5095], ["I", "4c", 0.4748, 0.25, 0.1078]], "relaxed_in": "r²SCAN+rVV10", "starting_structure": "a calculated one from the Materials Project"}, "values": {"electron_mass_mₑ": 0.59, "electron_masses_by_direction_mₑ": {"along b": 0.29, "along a": 0.8, "along c": 2.7}, "electron_density_of_states_mass_mₑ": 0.8, "effective_density_of_conduction_states_at_300_K_per_cm3": 1.8e+19, "conduction_bottom_at": "Γ", "distance_to_the_next_conduction_band_eV": 0.0, "hole_mass_mₑ": "over 50", "hole_masses_by_direction_mₑ": {"along b": "over 50", "along a": "over 50", "along c": "over 50"}, "hole_density_of_states_mass_mₑ": "over 50", "valence_top_at": "Γ", "distance_to_the_next_valence_band_eV": 0.0}, "ground_state": {"method": "r²SCAN+rVV10", "program": "dft", "energy_above_hull_meV_per_atom": 0, "magnetic_order": "none"}, "notes_on_the_results": {"notes": ["Holes, whose edge lies at Γ: 83 mₑ along b, 1500 along a and 3800 along c, with a harmonic mean of 230. Their density-of-states mass, with all bands and valleys, is 54 mₑ. Three bands meet at the edge, to within 5 meV.", "The gap of these bands, 0.88 eV, is well under HSE06's, 3.13, so a light band's mass is probably too light.", "r²SCAN+rVV10 puts ytterbium's filled 4f states too high, so the holes here may be theirs where a real crystal's aren't."], "on_the_method": {"known_error": "We have no test on bands as narrow as its holes', whose masses depend strongly on the functional, and whose real carriers often hop as small polarons."}}, "run_times": {"this_property": ["r²SCAN+rVV10 single point with band energies, 6 runs (20 atoms, 36 k-points): from 17 s (bands at 22 k-points) to 2.3 min (bands at 320 k-points) on 16 vCPUs, summing to 7.3 min.", "BoltzTraP2, band interpolation and Boltzmann transport (20 atoms, 31 bands, 399 irreducible k-points): 10 s on 4 vCPUs (Intel Xeon).", "Together these used 1.9 vCPU-hours."]}}